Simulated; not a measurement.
{"formula": "RbBiO2", "space_group": "C2/c", "property": "band gap", "method": {"name": "HSE06, without phonons or spin–orbit coupling, but for the values that name the coupling", "program": "dft", "known_error": "In our tests on 150 semiconductors to which it gave 1 to 4 eV, HSE06 missed the measured gap by 0.3 eV on average, and was up to about 1 eV too narrow in ionic ones."}, "notes": ["The change that spin–orbit coupling makes to the gap is from HSE06 made self-consistent with it.", "In our tests on 16 gaps under 4 eV, HSE06 with the coupling was 0.2 eV narrower than measured on average, and it can be 1 eV narrower in an ionic crystal.", "Coordinates of k are in the reciprocal axes of the conventional cell."], "values": {"band_gap_eV": 3.06, "gap_type": "direct", "valence_top_at": "zone-boundary point k = (0, 1, 0)", "conduction_bottom_at": "zone-boundary point k = (0, 1, 0)", "least_direct_gap_eV": 3.06, "band_gap_with_spin_orbit_eV": 2.99, "least_direct_gap_with_spin_orbit_eV": 2.99}, "structure": {"cell": {"a": 8.089, "b": 8.503, "c": 5.982, "beta": 123.83}, "sites": [["Rb", "4e", 0, 0.1345, 0.25], ["Bi", "4e", 0, 0.5971, 0.25], ["O", "8f", 0.1818, 0.4403, 0.2149]], "relaxed_in": "r²SCAN", "starting_structure": "a calculated one from the Materials Project"}, "ground_state": {"method": "r²SCAN", "program": "dft", "energy_above_hull_meV_per_atom": 0, "band_gap_eV": 2.44, "band_gap_with_spin_orbit_eV": 2.36, "magnetic_order": "none"}, "run_times": {"this_property": ["HSE06 single point with band energies, 2 runs (8 atoms): 9 s (3×3×3 k-mesh, bands at 1 k-point) and 14 s (60 k-points, bands at 2 k-points) on 16 vCPUs (AMD EPYC).", "HSE06+SOC single point with band energies (8 atoms, 3×3×3 k-mesh, bands at 1 k-point): 52 s on 16 vCPUs (AMD EPYC).", "Together these used 20 vCPU-minutes."]}}